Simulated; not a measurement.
{"formula": "C3H3N3O2", "space_group": "P2_1/c", "property": "lattice thermal conductivity", "of": {"temperature_K": 600}, "method": {"name": "the phonons' Boltzmann equation with three-phonon, four-phonon and isotope scattering, and wave-like tunnelling between branches, on forces from r²SCAN+rVV10", "program": "The DFT code, phono3py 4.13 and FourPhonon 1.3, with our own scripts for the force constants", "known_error": "In our tests near 300 K, some in PBEsol, crystals that were too anharmonic for this method or had imaginary modes came out at 0.3 to 4 times the measured value."}, "notes": ["An element's sites are numbered in the order in which the structure lists them.", "Wavevectors q are in the reciprocal axes of the conventional cell.", "The remaining notes are on the crystal's structure and ground state.", "In a crystal of molecules, the gap in r²SCAN+rVV10 was typically 35 to 45% narrower than by G₀W₀ in our tests."], "caution": "Some of these results are doubtful; see the notes after them.", "values": {"conductivity_W_per_m_K": null}, "structure": {"cell": {"a": 6.812, "b": 9.838, "c": 6.914, "beta": 116.66}, "sites": [["C", "4e", 0.0452, 0.0974, 0.3015], ["C", "4e", 0.2439, 0.6653, 0.4658], ["C", "4e", 0.253, 0.5252, 0.4773], ["H", "4e", 0.0186, 0.1165, 0.7636], ["H", "4e", 0.2005, 0.0923, 0.4444], ["H", "4e", 0.37, 0.0433, 0.0941], ["O", "4e", 0.3653, 0.6197, 0.0726], ["O", "4e", 0.4345, 0.2115, 0.7386], ["N", "4e", 0.0586, 0.7095, 0.293], ["N", "4e", 0.0679, 0.0155, 0.8049], ["N", "4e", 0.4004, 0.7423, 0.1077]], "relaxed_in": "r²SCAN+rVV10", "starting_structure": "a measured one from the Crystallography Open Database"}, "ground_state": {"method": "r²SCAN+rVV10", "program": "dft", "energy_above_hull_meV_per_atom": 448, "magnetic_order": "none"}, "notes_on_the_results": {"notes": ["The conductivity isn't settled, since the calculation gives its phonons a mean width of 30.7% of their frequencies, counting none as over 100%, which is too wide for the method, whose limit is 8%. That width may be the method's error, since the crystal has stiff bonds, with phonons up to 3278 cm⁻¹, and where such bonds swing, as in a molecular ion, this method can overstate four-phonon scattering. Without four-phonon scattering, whose calculated rates are unsure once they are so high, the mean width would be 2.9%. The fitted force constants give no imaginary phonon.", "Much of the heat would pass by tunnelling between modes, which this method overestimates in a crystal of weakly bound layers, chains or molecules. The solution itself came to 1.53 W/(m K), as a mean over directions. That and the figures below may be far off, and count as no values. In our tests, crystals that were too anharmonic mostly came out at 0.4 to 0.9 times their measured conductivities, but CuI at 4 times. The force constants were fitted to the forces in 70 randomly displaced supercells, with Born charges found by perturbation theory with r²SCAN.", "By direction, the solution came to 0.91 W/(m K) along a, 1.93 along b and 0.73 along c, and its principal values are 0.19, 1.93 and 2.47. The lowest lies 29° from c. The lowest isn't settled, since much of it is tunnelling between modes, which this method overestimates across weakly bound layers or chains. The middle principal value, 1.93, may be too high, since 84% of it is tunnelling between modes, which this method overestimates across weakly bound chains or molecules.", "The heat capacity is 2.88 MJ/(m³ K). In displacements as large as classical thermal motion's, the cubic forces are 16% of the harmonic ones. The strongest bonds set that figure, which says little of a loosely held atom. Over all the modes, most of which carry little heat, the phonons' widths are on average 30.7% of their frequencies, and would be 2.9% without four-phonon scattering. Four-phonon collisions make 48% of the scattering of those that carry the heat.", "Half of the heat is carried by phonons below 44 cm⁻¹, and nine tenths below 172, in a spectrum that reaches 3278 and whose widest gap runs from 1581 to 2883. Half is carried by free paths of over 2.1 nm, in modes that hold 0.76% of the heat capacity. Half is carried by phonons that are faster than 2.5 km/s, and half by those that live longer than 0.71 ps. These medians follow whichever modes still carry the heat, so more scattering can raise them.", "By frequency, in steps of 50 cm⁻¹ from zero, the shares of the heat are 60, 19, 5, 9, 1, 1, 0, 0, 0 and 1%, with 5% above 500. By branch, counted from the lowest at each wavevector, the first 6 carry 19, 25, 20, 8, 4 and 2%, and the other 126 together 22%.", "These are the 8 modes with the largest shares of the heat on this mesh of 125 wavevectors, each with its number of equivalent wavevectors, its frequency, speed and lifetime, and their joint share: branch 3 at q = (1/5, 1/5, −1/5), ×4, 44 cm⁻¹, 3.9 km/s, 2.1 ps, 8.4%; branch 2 at q = (0, 1/5, 1/5), ×4, 32 cm⁻¹, 2.5 km/s, 2.0 ps, 3.4%; branch 2 at q = (1/5, 0, 0), ×2, 35 cm⁻¹, 3.3 km/s, 1.7 ps, 3.0%; branch 3 at q = (1/5, 0, −1/5), ×2, 40 cm⁻¹, 3.3 km/s, 1.6 ps, 2.8%; branch 2 at q = (0, 0, 1/5), ×2, 34 cm⁻¹, 3.2 km/s, 1.5 ps, 2.5%; branch 2 at q = (1/5, 1/5, −1/5), ×4, 40 cm⁻¹, 2.9 km/s, 1.00 ps, 2.2%; branch 4 at q = (0, 1/5, 0), ×2, 43 cm⁻¹, 4.2 km/s, 1.4 ps, 2.2%; branch 2 at q = (1/5, 1/5, 0), ×4, 34 cm⁻¹, 2.5 km/s, 1.4 ps, 2.1%. The modes nearest Γ also stand for the longer waves that the mesh misses, so their shares, and those of the lowest frequencies, depend on the mesh. The four-phonon rates are sampled at random, so the lifetime and share of a mode that is scattered mostly that way can be far off.", "It would be 30% higher without four-phonon scattering, the same with one isotope of each element, and the same by relaxation times. Tunnelling between modes gives 87% of it, or 1.3 W/(m K), which is left out of the shares of the heat above. Our own correction for the longest sound waves, which phono3py's mesh samples poorly, gives 2% of the conductivity. In grains of 100 nm, whose walls scatter every phonon, it is 1.52 W/(m K), or 99% as much. That includes 1.3 W/(m K) of tunnelling, which was calculated again with the walls' scattering added to the modes' widths. Of the heat in those grains, tunnelling aside, half is carried below 45 cm⁻¹ and nine tenths below 174, and the lowest three branches carry 63%. Tunnelling isn't calculated again for the mean values without four-phonon scattering and with one isotope of each element, but is held at 1.3 W/(m K).", "By the fitted force constants, the lowest optical mode at Γ is 41 cm⁻¹, with 38% of its kinetic energy on O (20% on O1 and 18% on O2), 37% on N (16% on N3 and 15% on N1) and 23% on C (10% on C2); and the lowest mode of the waves that double the cell, at q = (0, 1/2, 0), is 23 cm⁻¹, with 37% of its kinetic energy on N (13% on N3 and 13% on N1), 33% on O (18% on O1 and 16% on O2) and 28% on C. Under 40 cm⁻¹ the fit can be off by tens of cm⁻¹, and can hide a weak instability. A mode can be low because its atoms are heavy, so these shares needn't show which atom is held most loosely.", "At 600 K its phonons are strongly damped. Heat then also shifts their frequencies, which is left out, and can change the value by a third or more. The widths and the four-phonon share may be too high, and the conductivity too low, since the crystal has stiff bonds, with phonons up to 3278 cm⁻¹, and where such bonds swing, as in a molecular ion, this method can overstate four-phonon scattering. Hydrogen's zero-point motion is large, and its effect on the force constants is left out. In our test, r²SCAN gave LiH 1.5 times its measured conductivity, and NaH 3 times a pressed pellet's.", "In its harmonic spectrum, by frozen waves, a mode at Γ or on the zone's boundary is too soft, beside the calculation's noise, to be sure of its frequency or that it's real.", "The remaining notes are on the crystal's structure and ground state.", "Its volume ends 6% smaller than in the measured structure from which it began. The calculation leaves out thermal and zero-point expansion.", "Another structure of this formula, in space group P2_1/c too, made of separate C₃H₃O₂N₃ molecules whose atoms are bonded differently, lies 78 meV per atom below the crystal."]}, "run_times": {"this_property": ["Drawing of randomly displaced supercells: 6 s on 4 vCPUs (AMD EPYC).", "r²SCAN+rVV10 single point, 74 runs: from 5 s (132 atoms, 2 k-points) to 42 s (220 atoms, 4 k-points) on 16 vCPUs, summing to 14 min.", "r²SCAN DFPT permittivity and Born charges with their ground state (44 atoms, 48 k-points, further k-points of its own for the field's response): 36 s on 16 vCPUs (Intel Xeon).", "phono3py and FourPhonon, phonon Boltzmann transport with three-phonon scattering and randomly sampled four-phonon processes, after a fit of force constants to given forces (44 atoms, 125 three-phonon q-points): 15 min on 16 vCPUs (AMD EPYC).", "Together these used 8.0 vCPU-hours."]}}